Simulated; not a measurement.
{"formula": "NaCrSi2O6", "space_group": "C2/c", "property": "relaxed structure and ground state", "method": {"name": "r²SCAN", "program": "dft", "in_general": "The crystal is relaxed with density functional theory in a plane-wave PAW code, using r²SCAN, a meta-GGA functional, with spin. DFT starts from a learned potential's guess (PET-MAD or PET-OMat) where that lies near the starting structure, and from the starting structure too where the guess goes far. A few collinear magnetic orders are tried wherever a moment survives, and the relaxation keeps the starting symmetry unless such an order lowers it. All this is at 0 K, for perfectly ordered crystals, without zero-point energy, spin–orbit coupling, a Hubbard U or long-range dispersion forces."}, "caution": "Some of these results are doubtful; see the notes after them.", "structure": {"cell": {"a": 9.589, "b": 8.708, "c": 5.278, "beta": 107.68}, "sites": [["Na", "4e", 0, 0.2008, 0.25], ["Cr", "4e", 0, 0.5923, 0.25], ["Si", "8f", 0.2072, 0.0916, 0.7651], ["O", "8f", 0.1139, 0.4201, 0.1373], ["O", "8f", 0.1392, 0.2592, 0.695], ["O", "8f", 0.1466, 0.0095, 0.9898]], "relaxed_in": "r²SCAN", "starting_structure": "a measured one from the Crystallography Open Database", "before_relaxation": {"space_group": "C2/c", "cell": {"a": 9.572, "b": 8.709, "c": 5.268, "beta": 107.5}, "sites": [["Na", "4e", 0, 0.2001, 0.25], ["Cr", "4e", 0, 0.5923, 0.25], ["Si", "8f", 0.2074, 0.0918, 0.7657], ["O", "8f", 0.1137, 0.4216, 0.1366], ["O", "8f", 0.1395, 0.2589, 0.6967], ["O", "8f", 0.1471, 0.0095, 0.9908]]}}, "values": {"volume_Å3_per_atom": 10.5, "density_g_per_cm3": 3.59, "formation_energy_eV_per_atom": -2.775, "cohesive_energy_eV_per_atom": 5.87, "band_gap_eV": 2.91, "least_direct_gap_eV": 2.97, "magnetic_order": "ferromagnetic", "net_spin_moment_μB_per_formula_unit": 3.0, "largest_atomic_spin_moment_μB": 2.4}, "measured": ["Measured at an unlisted temperature: a = 9.572 Å, b = 8.709 Å, c = 5.268 Å and β = 107.50° (Origlieri et al., American Mineralogist 88, 1025, 2003; COD 9003044). The relaxed volume is 0.3% larger. In the measured cell, the relaxed fractional coordinates put every atom within 0.02 Å of its measured place."], "notes_on_the_results": {"notes": ["Relaxed NaCrSi₂O₆: space group C2/c, 20 atoms in the primitive cell, 10.50 Å³ per atom, 3.59 g/cm³", "Neighbours: Na has 8 O (6 at 2.36 to 2.42 and 2 at 2.79 Å). Cr has 6 O (2 at 1.94, 2 at 2.01 and 2 at 2.05 Å) [CrO₆ octahedron, angles 81 to 97°]. Si has 4 O (1 at 1.59, 2 at 1.64 and 1 at 1.65 Å) [SiO₄ tetrahedron, angles 106 to 116°]. O1 has 1 Si at 1.64 Å, 2 Cr at 2.01 and 2.05 Å and 1 Na at 2.36 Å. O2 has 1 Si at 1.59 Å, 1 Cr at 1.94 Å (Si–O–Cr 146°) and 1 Na at 2.38 Å. O3 has 2 Si at 1.64 and 1.65 Å (140° apart) and 2 Na at 2.42 and 2.79 Å. The shortest Na–Si distance is 2.99 Å, Si–Si 3.08 Å, Cr–Cr 3.09 Å, Cr–Si 3.17 Å and Na–Cr 3.20 Å.", "Formation energy: −2.775 eV per atom, from bcc Na (space group Im-3m), antiferromagnetic bcc Cr (space group Im-3m), Si (space group Fd-3m) and O₂ molecules.", "Magnetism: undecided, since the lowest states are too close to rank with confidence. One has opposed spins and no net moment, and the results here are for another, which is ferromagnetic, with a net moment of 3.00 μB per formula unit (μ₀M = 0.333 T). The moments within atomic spheres, whose radii are about 0.4 of each atom's shortest bond and so grow with it, are Cr 2.40 μB.", "This is the lowest state found from 11 collinear starts. On the structure relaxed from parallel spins, rougher runs with fewer k-points give the states these energies in meV per Cr, by the share of Cr–Cr pairs that are opposed: parallel, 0; none at 3.09 Å and half at 5.46 Å, +0.3; none at 3.09 Å and all at 5.46 Å, +0.7; half at 3.09 Å and half at 5.46 Å, +0.7; all at 3.09 Å and all at 5.46 Å, +1.4. With the full k-points, and relaxed only where that promised a gain, the best other state lies 0.3 meV per Cr higher. The gap depends on the order: in r²SCAN and on the same k-points, the other state, with opposed spins and no net moment, has a gap that is 0.12 eV wider. In the rougher runs, an opposed order at +1.8 meV per Cr has a gap in r²SCAN that is 0.32 eV wider than parallel spins'. The list leaves out further states, from +1.0 up.", "Band gap (r²SCAN): 2.91 eV, indirect, from the zone-boundary point k = (0.5, 0.5, 0) to a point near k = (0, 0, 0.43). Both edges belong to the majority spin. The least direct gap within one spin is 2.97 eV, at a point near k = (0, 0, 0.43). Here k is in the reciprocal axes of the conventional cell."]}, "run_times": {"this_calculation": ["r²SCAN single point, 6 runs (20 atoms): from 4 s (32 k-points, light settings) to 8 s (32 k-points, spin-polarised, light settings) on 4 vCPUs (AMD EPYC), summing to 38 s.", "r²SCAN single point, 11 runs (spin-polarised): from 5 s (40 atoms, 16 k-points, light settings) to 26 s (20 atoms, 224 k-points) on 16 vCPUs, summing to 2.1 min.", "r²SCAN relaxation (20 atoms, 45 k-points, spin-polarised, 6 steps): 8 s on 16 vCPUs (AMD EPYC).", "r²SCAN single point with band energies, 2 runs (20 atoms, 224 k-points, spin-polarised): 14 s (bands at 57 k-points) and 41 s (bands at 107 k-points) on 16 vCPUs.", "Together these used 53 vCPU-minutes."]}}